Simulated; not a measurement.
{"formula": "Ba2Pd6ZnP", "space_group": "R-3m", "property": "plasma frequency and Fermi velocity", "method": {"name": "r²SCAN", "program": "The DFT code and BoltzTraP2 26.3.1", "known_error": "In our tests on 28 metals, its plasma frequencies missed the measured ones by 13% in the median and were mostly too high, most of all in the magnets Fe and FeSn, at 1.7 and 2.6 times the measured."}, "notes": ["BoltzTraP2 interpolated the bands from 687 irreducible k-points. The sums over the Fermi surface are at 300 K, without spin–orbit coupling. The plasma frequency is Drude's, unscreened. All electrons are taken to have one mean free path λ, which isn't calculated. Correlations that make electrons heavier are left out."], "values": {"plasma_frequency_eV": 1.55, "rms_fermi_velocity_1e5_m_per_s": 1.59, "resistivity_times_mean_free_path_1e-16_ohm_m2": 35.5, "lowest_plasma_frequency_eV": 1.03, "highest_plasma_frequency_eV": 1.75, "resistivity_times_mean_free_path_along_best_axis_1e-16_ohm_m2": 28.4, "resistivity_times_mean_free_path_along_worst_axis_1e-16_ohm_m2": 71.6}, "structure": {"cell": {"a": 6.45, "c": 17.607}, "sites": [["Ba", "6c", 0, 0, 0.2832], ["Pd", "18h", 0.1407, 0.8593, 0.1147], ["Zn", "3a", 0, 0, 0], ["P", "3b", 0, 0, 0.5]], "relaxed_in": "r²SCAN", "starting_structure": "a calculated one from the Alexandria database"}, "ground_state": {"method": "r²SCAN", "program": "dft", "energy_above_hull_meV_per_atom": 57, "magnetic_order": "none"}, "notes_on_the_results": {"notes": ["The plasma frequency is 1.75 eV in the ab plane and 1.03 along c, with a root mean square of 1.55. On their own k-mesh, these sums have 0.77 states per eV and atom at the Fermi level.", "The resistivity times λ is 28.4 × 10⁻¹⁶ Ω m² in the ab plane and 71.6 along c, with a harmonic mean of 35.5.", "The remaining notes are on the crystal's structure and ground state.", "The crystal's relaxation began in space group C2/m with 10 atoms in the primitive cell, and ended within 0.03 Å of the higher symmetry of space group R-3m."]}, "run_times": {"this_property": ["r²SCAN single point with band energies, 5 runs (10 atoms, 6×6×6 k-mesh): from 15 s (bands at 100 k-points) to 24 s (bands at 320 k-points) on 16 vCPUs (AMD EPYC), summing to 95 s.", "BoltzTraP2, band interpolation and Boltzmann transport, 3 runs (10 atoms, 6 bands): from 2 s (100 irreducible k-points) to 4 s (687 irreducible k-points) on 4 vCPUs (AMD EPYC), summing to 9 s.", "Together these used 26 vCPU-minutes."]}}